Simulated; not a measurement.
{"formula": "CsTlAl2Cl8", "space_group": "R-3", "property": "refractive index and optical absorption", "method": {"name": "r²SCAN with spin–orbit coupling, by independent particles, with the shift that would give HSE06's gap without the coupling, and without excitons, local fields or phonons", "program": "dft", "known_error": "In our tests it missed 15 measured gaps of compounds of Tl, Pb or Bi by 0.4 eV on average, mostly too low, and eight refractive indices were 4% too high."}, "notes": ["Each transition is smeared by 0.1 eV, which limits how well an onset is placed.", "In our tests on five halides of Tl or Pb, HSE06's gap with the coupling was 0.4 to 1.0 eV narrower than the measured one.", "The remaining notes are on the crystal's structure and ground state.", "Without spin–orbit coupling, the gap in r²SCAN+rVV10 of a halide of Tl or Pb is typically about 10% too narrow.", "With spin–orbit coupling a gap in r²SCAN+rVV10 is usually too narrow, so it needn't be nearer the real one than the gap without."], "structure": {"cell": {"a": 6.704, "c": 27.842}, "sites": [["Cs", "3a", 0, 0, 0], ["Tl", "3b", 0, 0, 0.5], ["Al", "6c", 0, 0, 0.2561], ["Cl", "6c", 0, 0, 0.3331], ["Cl", "18f", 0.0046, 0.4031, 0.4365]], "relaxed_in": "r²SCAN+rVV10", "starting_structure": "a calculated one from the Alexandria database"}, "values": {"refractive_index_at_long_wavelengths": 1.69, "electronic_permittivity": 2.86, "refractive_index_at_589_nm": 1.72, "refractive_index_at_589_nm_by_polarisation": {"across c": 1.72, "along c": 1.71}, "birefringence_at_long_wavelengths": 0.004, "birefringence_at_589_nm": 0.004, "abbe_number": 38, "onset_of_direct_absorption_at_1_per_μm_eV": 5.5, "onset_above_band_gap_eV": 0.0, "onset_of_direct_absorption_at_10_per_μm_eV": 5.58, "direct_absorption_at_589_nm_per_μm": 0, "efficiency_of_an_ideal_solar_cell_0.5_μm_thick_by_direct_absorption_percent": 0.0}, "ground_state": {"method": "r²SCAN+rVV10", "program": "dft", "energy_above_hull_meV_per_atom": 10, "magnetic_order": "none"}, "notes_on_the_results": {"notes": ["Every transition is moved up by 0.58 eV, which without the coupling would make the least direct gap 5.94 eV, as in HSE06. The coupling narrows r²SCAN's least direct gap by 0.44 eV, to 4.92 eV, which the shift makes 5.50 eV. It narrows r²SCAN's band gap by 0.44 eV, and the same change turns the 5.93 eV in HSE06 into 5.49 eV.", "All polarisations reach 1 per μm together, at 5.50 eV.", "Up to 12 eV, the mean ε₂, smoothed by 0.1 eV, has peaks of 1.6 at 5.8 eV, 2.5 at 7.0 eV and 4.5 at 10.5 eV.", "Without the coupling, by the same functional and shift, absorption would reach 1 per μm at 5.96 eV, which is 0.03 eV above its band gap of 5.93 eV; the spread between polarisations would be 0.32 eV; the index at 589 nm would be 1.71; the Abbe number would be 40.6; a film's efficiency would be 0.0%."]}, "run_times": {"this_property": ["r²SCAN single point, 2 runs (12 atoms): 5 s (32 k-points) and 12 s (108 k-points) on 4 vCPUs (AMD EPYC).", "r²SCAN single point with band energies (12 atoms, 32 k-points, bands at 52 k-points): 8 s on 16 vCPUs (AMD EPYC).", "r²SCAN single point with band energies (12 atoms, 32 k-points, bands at 18 k-points): 9 s on 4 vCPUs (AMD EPYC).", "HSE06 single point with band energies (12 atoms, 16 k-points, bands at 3 k-points): 15 s on 16 vCPUs (AMD EPYC).", "r²SCAN+SOC single point with band energies (12 atoms, 32 k-points, with a search for the band edges over many further k-points): 14 s on 16 vCPUs (AMD EPYC).", "r²SCAN+SOC single point with independent-particle optics (12 atoms, 49 k-points, 1,323-point k-mesh for the optics, 212 bands): 4.3 min on 16 vCPUs (AMD EPYC).", "r²SCAN single point with independent-particle optics (12 atoms, 49 k-points, 1,323-point k-mesh for the optics, 106 bands): 36 s on 16 vCPUs (AMD EPYC).", "r²SCAN single point with independent-particle optics (12 atoms, 49 k-points, 106 bands, k·p interpolation between the k-points): 41 s on 4 vCPUs (AMD EPYC).", "Together these used 93 vCPU-minutes."]}}